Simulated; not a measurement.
{"material": "amorphous Sb₅₀S₂₇Te₂₃", "family": "infrared chalcogenide glasses", "design": {"base": "Sb", "second": "Te", "second_percent": 23, "third": "S", "third_percent": 27, "fourth": null, "fourth_percent": 0}, "nominal_atomic_percent": {"S": 27.0, "Sb": 50.0, "Te": 23.0}, "method": "One cell of this glass, which learned potentials quenched from the melt and DFT then relaxed. One cell's values scatter about the glass's. The melts were cooled under a load, which was chosen to bring six trial glasses near their measured densities. So fast a quench leaves more disorder than a real glass has, and the composition may really crystallise or unmix. The cells were relaxed in r²SCAN+rVV10 at one k-point, without spin, first by VASP and then more tightly by our DFT code, which moved this cell's atoms by up to 0.96 Å. The density, the neighbours, the spectrum and HSE06's levels are our DFT code's, of the cells as it left them. The moduli, the formation energy and any dielectric constant are VASP's, of the cells as VASP had left them. A cell counts as relaxed if no force is over 0.15 eV/Å. A learned potential proposes how the ions follow a strain or a field, and directions in which it slides are pinned. That can leave one cell's modulus a fifth too high. The moduli are Voigt's averages, an upper bound. Neighbours are counted within 0.4 Å of the sum of their covalent radii but not across four-membered rings, and their means are over the atoms. The mean bond length averages each kind of bond's median. The formation energy is from the elements' crystals and molecules, whose runs had their own cutoff and k-meshes, with no correction. The electrons' responses are plain r²SCAN's. The spectrum is our DFT code's, of independent electrons on a 2×2×2 mesh, with the empty bands raised by HSE06's shift. Tauc's line is fitted where α is 100,000 to 400,000 per cm. The index is at 1550 nm, from that spectrum alone. The index leaves out the defects' absorption, below the Tauc gap or under 0.25 eV in r²SCAN. From that cut up to the foot of the range of Tauc's fit, or to 0.2 eV above the cut if that is higher, ε₂ is capped by a curve of Tauc's form, (1 − cut/E)², which is scaled to meet the spectrum there, so that ε₂ falls to zero with no step. That shape is a choice. The cut, and the share of ε₂ that the cap keeps, are the whole glass's. A nearly gapless cell's index can be a fifth from the others'. In plain r²SCAN this cell's gap is 0.73 eV at Γ, but 0.57 eV on the spectrum's mesh, so a gap at Γ overstates its band gap.", "check_against_measurements": {"summary": "Against measurements on chalcogenide films and glasses, this method's mean error, and its root-mean-square error in a change, were: density 3% low and 4% (32 cases, and 1 with no value); Young's modulus 14% low and 20% (32 cases); index 7% high and 11% (18 cases); dielectric constant κ 4% high and 24% (8 cases, and 2 with no value); Tauc gap 22% low and 29% (27 cases). Over amorphous materials of all sorts, they were 1% high and 2% for 50 bond lengths, and 1% high and 13% for 53 coordination numbers. Between like materials the Tauc gap did no better than predicting no change. There were too few cases to judge dielectric constant κ. No formation energy or thermal conductivity was compared. The check didn't have the cap on the spectrum, or our DFT code's relaxation, spectra and levels, so the errors with those are untested.", "properties": {"density": {"bar": "met", "least_change_taken_as_resolved": "10%"}, "Young's modulus": {"bar": "missed, with an error in a change of 20%, against a bar of 13% and 44% for predicting no change", "least_change_taken_as_resolved": "22%"}, "refractive index": {"bar": "missed, with an error in a change of 11%, against a bar of 3.5% and 22% for predicting no change", "least_change_taken_as_resolved": "13%"}, "mean bond length": {"bar": "missed, with an error in a change of 2.7% among films, against a bar of 2% and 22% for predicting no change", "least_change_taken_as_resolved": "4%"}, "mean coordination number": {"bar": "missed, with an error in a change of 13% (15% among films), against a bar of 10% and 69% for predicting no change", "least_change_taken_as_resolved": "17%"}}, "failed": {"Tauc gap, between like materials": "an error in a change of 29%, against a bar of 9% and 24% for predicting no change"}}, "atoms_in_the_cell": {"S": 27, "Sb": 50, "Te": 23}, "density_g_per_cm3": 5.243, "youngs_modulus_gpa": null, "mean_coordination": 2.62, "mean_bond_length_angstrom": 2.724, "formation_energy_ev_per_atom": -0.063, "refractive_index": 4.087, "tauc_gap_ev": 0.893, "bulk_modulus_gpa": null, "shear_modulus_gpa": null, "hse06_gap_between_levels_at_gamma_ev": 0.967, "failures": ["It gave no response to a field. As VASP had left it, its ε∞ was very uneven or far too large, as a level in the gap can make it, and is left out."], "structure_from_the_learned_potential": {"cubic_cell_side_angstrom": 14.382, "positions_angstrom": {"S": [[13.786, 13.995, 9.567], [11.433, 1.975, 11.411], [13.442, 3.321, 4.953], [4.325, 7.44, 12.338], [1.205, 7.165, 4.427], [1.548, 5.46, 10.863], [1.822, 11.479, 8.253], [4.518, 3.66, 4.464], [1.837, 5.409, 14.362], [10.439, 5.41, 12.519], [11.442, 0.232, 4.668], [2.588, 13.642, 14.126], [13.221, 13.802, 13.523], [3.541, 2.129, 1.552], [13.549, 7.462, 12.777], [0.393, 10.498, 3.759], [7.933, 3.229, 11.685], [10.648, 9.041, 11.826], [10.71, 11.033, 4.486], [4.945, 12.806, 6.521], [6.544, 7.758, 3.176], [7.691, 13.96, 4.401], [5.048, 4.397, 9.793], [4.597, 2.047, 12.473], [11.945, 7.533, 4.431], [0.764, 2.047, 12.142], [13.572, 12.63, 6.169]], "Sb": [[6.554, 13.234, 8.421], [6.96, 5.147, 8.372], [1.626, 11.526, 1.799], [8.02, 13.911, 11.479], [7.821, 6.25, 4.83], [10.642, 2.087, 2.797], [3.034, 4.342, 2.528], [1.014, 13.768, 12.023], [10.412, 6.2, 10.113], [4.886, 8.015, 0.346], [4.187, 9.898, 5.238], [8.936, 1.576, 13.323], [1.432, 1.136, 0.858], [3.775, 10.806, 10.775], [9.942, 8.547, 7.601], [12.689, 12.694, 3.632], [7.555, 9.519, 6.296], [8.747, 12.194, 6.797], [4.568, 5.688, 5.945], [13.882, 11.443, 9.151], [11.402, 14.06, 10.48], [5.944, 2.196, 10.475], [8.741, 2.269, 5.279], [1.891, 5.04, 6.937], [9.362, 3.642, 9.098], [13.435, 2.87, 2.526], [7.617, 9.875, 12.128], [13.013, 1.847, 13.32], [1.544, 7.913, 10.305], [1.724, 3.416, 9.351], [12.032, 9.53, 5.892], [7.268, 3.845, 3.226], [11.278, 7.742, 13.865], [8.45, 9.8, 3.592], [4.007, 7.49, 3.711], [8.86, 12.06, 13.447], [14.293, 8.276, 2.54], [5.361, 0.263, 4.947], [1.555, 2.893, 5.026], [9.87, 7.353, 3.057], [11.585, 11.252, 12.641], [5.317, 14.037, 12.852], [1.776, 12.793, 6.08], [7.919, 13.05, 1.925], [1.505, 9.149, 6.104], [12.902, 0.724, 6.679], [3.62, 5.07, 12.655], [14.014, 5.147, 13.297], [7.962, 5.638, 13.141], [13.397, 5.731, 6.988]], "Te": [[10.111, 4.601, 6.456], [12.92, 5.494, 1.56], [3.704, 13.607, 10.414], [5.135, 10.832, 13.343], [5.305, 5.119, 0.745], [8.042, 8.263, 0.084], [0.855, 14.323, 3.386], [1.898, 8.939, 0.511], [6.763, 1.033, 0.86], [10.378, 0.49, 7.994], [13.502, 7.935, 8.859], [0.366, 10.762, 11.762], [10.591, 13.996, 1.33], [7.713, 7.072, 10.414], [3.384, 7.978, 8.105], [12.04, 10.309, 0.865], [10.075, 10.976, 9.049], [2.178, 1.037, 7.149], [13.305, 3.601, 8.846], [6.164, 10.557, 9.267], [4.223, 11.614, 2.932], [9.317, 4.217, 1.222], [6.398, 2.04, 6.985]]}}, "structure_relaxed_by_dft": {"cubic_cell_side_angstrom": 14.63, "positions_angstrom": {"S": [[14.096, 13.994, 9.716], [11.92, 1.823, 11.613], [13.761, 3.121, 5.131], [4.048, 7.486, 12.57], [1.145, 7.115, 4.473], [1.567, 5.465, 10.948], [1.743, 11.297, 8.477], [4.335, 3.387, 4.23], [1.717, 5.492, 14.603], [10.769, 5.845, 12.583], [11.93, 0.179, 4.746], [2.686, 13.96, 14.348], [13.601, 13.949, 14.008], [3.459, 2.454, 1.101], [13.864, 7.615, 13.284], [0.474, 10.504, 3.725], [8.148, 3.473, 11.9], [10.936, 9.383, 12.125], [11.198, 11.34, 4.84], [5.13, 12.777, 6.443], [6.567, 8.0, 3.234], [7.719, 14.613, 4.323], [5.568, 4.235, 9.459], [4.813, 1.924, 11.979], [12.206, 7.868, 4.521], [0.708, 2.243, 13.16], [13.92, 12.703, 6.32]], "Sb": [[6.576, 13.347, 8.41], [7.458, 5.132, 8.065], [1.883, 11.513, 1.904], [8.292, 14.127, 11.726], [8.13, 6.99, 4.89], [10.443, 2.173, 3.356], [2.726, 4.378, 2.484], [1.152, 13.902, 12.345], [10.102, 6.857, 10.432], [4.825, 8.219, 0.195], [4.17, 9.747, 5.551], [9.052, 1.728, 13.466], [1.429, 1.18, 0.779], [3.915, 10.751, 10.746], [9.398, 8.956, 7.497], [13.317, 12.914, 3.85], [7.68, 10.433, 5.77], [8.965, 12.842, 6.805], [4.689, 5.307, 5.781], [14.267, 11.478, 9.656], [11.726, 14.223, 10.535], [6.596, 2.232, 10.38], [8.175, 2.943, 6.14], [1.983, 4.955, 6.701], [9.863, 4.198, 9.334], [13.228, 2.621, 2.756], [7.935, 10.091, 12.393], [13.014, 1.646, 13.796], [1.218, 7.804, 10.296], [1.88, 3.542, 9.243], [11.988, 9.562, 6.381], [7.354, 4.467, 3.737], [11.495, 7.898, 14.036], [9.337, 10.601, 3.416], [4.197, 7.43, 3.812], [9.022, 12.344, 13.876], [14.564, 8.277, 2.597], [5.297, 14.616, 4.821], [1.823, 2.636, 4.893], [10.219, 7.85, 3.047], [11.751, 11.584, 13.108], [5.495, 14.304, 12.835], [1.809, 12.89, 6.234], [7.789, 13.763, 1.923], [1.378, 9.052, 6.142], [13.32, 0.832, 6.74], [3.571, 5.095, 12.998], [14.129, 5.204, 13.517], [7.977, 5.907, 13.647], [13.493, 5.631, 6.955]], "Te": [[10.656, 5.194, 6.72], [13.088, 5.263, 1.629], [3.781, 13.547, 10.55], [5.261, 10.909, 13.346], [5.473, 5.308, 0.557], [8.162, 8.592, 0.189], [1.372, 14.146, 3.559], [1.92, 8.888, 0.561], [6.78, 1.475, 0.605], [10.732, 0.735, 8.203], [13.302, 7.589, 9.083], [0.757, 11.091, 12.314], [10.468, 14.552, 1.554], [7.317, 7.132, 11.13], [3.066, 7.719, 8.155], [12.34, 10.562, 0.988], [10.298, 11.353, 8.861], [2.096, 0.796, 7.411], [13.717, 3.481, 8.87], [6.318, 10.611, 9.211], [4.443, 11.231, 3.112], [9.541, 4.45, 1.915], [5.695, 1.777, 6.945]]}}, "structure_as_vasp_had_left_it": {"cubic_cell_side_angstrom": 14.583, "positions_angstrom": {"S": [[13.767, 14.159, 9.624], [11.551, 1.841, 11.73], [13.865, 3.202, 5.094], [4.2, 7.381, 12.537], [1.142, 7.196, 4.508], [1.634, 5.404, 10.918], [1.734, 11.494, 8.307], [4.565, 3.609, 4.388], [1.797, 5.324, 14.558], [10.611, 5.762, 12.633], [11.65, 0.302, 4.841], [2.676, 14.033, 14.278], [13.549, 13.938, 13.994], [3.527, 2.306, 1.523], [13.808, 7.472, 13.146], [0.435, 10.61, 3.67], [8.129, 3.374, 11.954], [10.842, 9.283, 12.09], [11.132, 11.281, 4.739], [5.025, 12.885, 6.506], [6.526, 8.049, 3.17], [7.801, 14.253, 4.375], [5.323, 4.27, 9.721], [4.746, 1.909, 12.205], [12.152, 7.774, 4.519], [0.73, 1.876, 12.238], [13.824, 12.847, 6.131]], "Sb": [[6.539, 13.462, 8.432], [7.246, 5.251, 8.374], [1.839, 11.528, 1.812], [8.173, 14.036, 11.707], [7.986, 6.713, 4.688], [10.521, 1.84, 3.237], [2.85, 4.41, 2.693], [1.079, 13.94, 12.313], [10.22, 6.715, 10.364], [4.987, 7.998, 0.253], [4.17, 9.86, 5.506], [9.025, 1.591, 13.583], [1.444, 1.221, 0.935], [3.877, 10.798, 10.78], [9.677, 8.873, 7.624], [13.046, 13.165, 3.712], [7.68, 10.106, 5.996], [8.914, 12.672, 6.897], [4.797, 5.559, 5.903], [13.954, 11.563, 9.118], [11.289, 14.234, 10.532], [6.434, 2.228, 10.508], [8.716, 2.989, 5.64], [2.036, 5.141, 6.746], [9.738, 4.037, 9.287], [13.288, 2.753, 2.745], [7.799, 9.897, 12.287], [13.221, 1.717, 13.543], [1.28, 7.87, 10.468], [2.078, 3.596, 9.232], [12.112, 9.569, 6.228], [7.518, 4.246, 3.253], [11.477, 7.896, 14.071], [9.148, 10.439, 3.54], [4.152, 7.525, 3.815], [8.891, 12.15, 13.753], [14.566, 8.356, 2.557], [5.399, 0.089, 4.845], [1.853, 2.806, 4.977], [10.17, 7.78, 3.02], [11.659, 11.524, 12.918], [5.442, 14.207, 12.94], [1.785, 12.878, 6.209], [7.766, 13.419, 1.95], [1.377, 9.145, 6.149], [13.481, 0.903, 7.324], [3.618, 4.998, 12.873], [14.132, 5.117, 13.581], [8.029, 5.691, 13.579], [13.533, 5.594, 7.006]], "Te": [[10.573, 5.144, 6.745], [13.175, 5.408, 1.721], [3.734, 13.622, 10.59], [5.189, 10.787, 13.363], [5.468, 5.118, 0.587], [8.106, 8.439, 0.174], [1.189, 14.358, 3.378], [1.952, 8.899, 0.544], [6.724, 1.263, 0.786], [10.432, 0.724, 8.136], [13.387, 7.63, 9.085], [0.087, 10.747, 11.668], [10.433, 14.101, 1.276], [7.392, 7.162, 10.611], [3.102, 7.972, 8.259], [12.32, 10.495, 0.853], [10.181, 11.283, 9.118], [1.903, 0.737, 7.603], [13.766, 3.474, 9.021], [6.285, 10.709, 9.273], [4.386, 11.42, 3.109], [9.541, 4.45, 1.225], [6.225, 1.855, 6.876]]}}, "notes_on_the_results": {"why_null": "Values of youngs_modulus_gpa, bulk_modulus_gpa and shear_modulus_gpa that aren't known to be sound are left out."}, "run_times": ["melt and quench on a learned NEP in LAMMPS, and an anneal on PET-MAD-S 1.6, 6 runs (100 atoms): 946 to 1,312 s each on 4 vCPUs (AMD EPYC).", "r²SCAN+rVV10 relaxation in our DFT code, 6 runs (100 atoms): 57 to 284 s each on 8 vCPUs (AMD EPYC).", "r²SCAN optical spectrum and HSE06 levels in our DFT code, 6 runs (100 atoms): 106 to 354 s each on 16 vCPUs (AMD EPYC, Intel Xeon)."]}